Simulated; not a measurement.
{"formula": "Sc2BiN", "space_group": "P4/nmm", "property": "Bader charges", "method": {"name": "r²SCAN, with Bader's analysis of the density", "program": "our DFT code", "known_error": "In our tests on over 100 crystals, our DFT code's and VASP's mean charges of an element differed by 0.01 e in the median, and by about 0.3 e at most, in perchlorates, where our DFT code's match a calculation with all the electrons."}, "notes": ["Sites are numbered by element in the order of the structure's list, and are given only where an element's atoms differ by 0.05 e or more.", "A Bader charge is not an oxidation state: in a salt it's usually smaller, and in an alloy it also counts how the atoms share the space.", "Our own script averages the atoms' charges, and gives any maximum of the density on a bond between two like atoms of a non-metal or metalloid to those atoms.", "Electrons between the atoms, as in an electride, count as an atom's unless the density has a maximum there.", "The values leave out spin–orbit coupling."], "caution": "The crystal's structure or ground state is in some doubt; see the notes after the results.", "structure": {"origin_choice": 2, "cell": {"a": 4.248, "c": 8.611}, "sites": [["Sc", "2a", 0.75, 0.25, 0], ["Sc", "2c", 0.25, 0.25, 0.3071], ["Bi", "2c", 0.25, 0.25, 0.6756], ["N", "2c", 0.25, 0.25, 0.0686]], "relaxed_in": "r²SCAN", "starting_structure": "a calculated one from the Alexandria database"}, "values": {"mean_charges_e": {"Sc": 1.71, "Bi": -1.52, "N": -1.89}, "charges_of_unlike_sites_e": {"Sc1": 1.79, "Sc2": 1.63}, "mean_basin_volumes_Å3": {"Sc": 11.0, "Bi": 40.9, "N": 14.8}}, "ground_state": {"method": "r²SCAN", "program": "our DFT code", "energy_above_hull_meV_per_atom": 76, "magnetic_order": "none"}, "notes_on_the_results": {"notes": ["The remaining notes are on the crystal's structure and ground state.", "The ground state's bands, in r²SCAN, touch or overlap only slightly, and that functional can close a real gap."]}, "run_times": {"this_property": ["Our DFT code, r²SCAN single point with Bader charges (8 atoms, 512 k-points): 16 s on 4 vCPUs (AMD EPYC)."]}}